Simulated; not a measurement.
{"formula": "MgHg2Cd2Te5", "space_group": "I-4m2", "property": "piezoelectric response", "method": {"name": "r²SCAN+rVV10, from the Berry phases and stresses of strained cells, the Born charges and the vibrations at Γ, at 0 K, with the response to a field in r²SCAN", "program": "dft", "known_error": "In our tests of r²SCAN on three crystals like wurtzite, d₃₃ was 2 to 20% from the measured one, and a soft crystal's coefficients, or those whose electrons' and atoms' parts largely cancel, can be much further off."}, "notes": ["The coefficients are the independent ones of one domain, in Voigt's notation, with x along a and y in the plane of a and b. e is for a held strain, and d for a free crystal.", "The values leave out spin–orbit coupling.", "The remaining notes are on the crystal's structure and ground state.", "The ground state's two gaps alone don't show whether spin–orbit coupling has inverted the bands.", "Without spin–orbit coupling, a narrow gap in r²SCAN+rVV10 of a compound of Sb, Te, Hg or Tl can be too wide as well as too narrow.", "With spin–orbit coupling a gap in r²SCAN+rVV10 is usually too narrow, unless the bands are inverted, so it needn't be nearer the real one than the gap without."], "caution": "Some of these results are doubtful; see the notes after them.", "structure": {"cell": {"a": 4.606, "c": 32.43}, "sites": [["Mg", "2a", 0, 0, 0], ["Hg", "4e", 0, 0, 0.1997], ["Cd", "4e", 0, 0, 0.401], ["Te", "2c", 0, 0.5, 0.25], ["Te", "4f", 0, 0.5, 0.0484], ["Te", "4f", 0, 0.5, 0.6491]], "relaxed_in": "r²SCAN+rVV10", "starting_structure": "a calculated one, made by putting other elements into a structure from the Materials Project or the Crystallography Open Database and relaxing it with the learned potential PET-OMat"}, "values": {"largest_longitudinal_e_C_per_m2": null, "largest_longitudinal_d_pC_per_N": null, "largest_shear_d_pC_per_N": null, "size_of_hydrostatic_d_pC_per_N": null, "largest_longitudinal_g_mV_m_per_N": null, "largest_thickness_coupling_k2_percent": null, "largest_shear_thickness_coupling_k2_percent": null, "largest_clamped_film_e31f_C_per_m2": null, "largest_harvesting_figure_GPa": null, "e_C_per_m2": null, "d_pC_per_N": null}, "ground_state": {"method": "r²SCAN+rVV10", "program": "dft", "energy_above_hull_meV_per_atom": 4, "magnetic_order": "none"}, "notes_on_the_results": {"notes": ["The numbers that follow are only as calculated, and are too unsure to count as results. The response to a field didn't converge with the k-points. The DFT code puts the error of ε∞ at 0.74.", "Piezoelectric stress coefficients, with x along a and y in the plane of a and b: e₁₅ = −0.11 and e₃₁ = −0.12 C/m². Strain coefficients, for a free crystal, as calculated but too unsure to count: d₁₅ = −5.8 and d₃₁ = −3.0 pC/N.", "Elastic constants, with the atoms free and no field: C₁₁ = 64.3, C₁₂ = 25.5, C₁₃ = 36.9, C₃₃ = 51.5, C₄₄ = 19.2 and C₆₆ = 7.8 GPa.", "The longitudinal e is largest in size along (x, y, z) = (0.82, 0.00, 0.58), at −0.13 C/m². Of that, +0.79 comes from the electrons with the atoms held, and −0.92 from the atoms' shifts.", "A plate's most nearly longitudinal thickness vibration has a coupling k² of up to 0.2%, with the plate's normal along (x, y, z) = (0.80, 0.00, 0.59). Along it, the static permittivity with the cell held is 13.3, and the stiffness against stretching is 68 GPa. A shear thickness vibration's k² is up to 0.6%, with the normal along (x, y, z) = (0.49, 0.49, 0.72).", "In a film that its substrate holds in the plane, the transverse coefficient e₃₁,f, which is the charge on its faces for a stretch in the plane, is up to 0.12 C/m² in size, with the film's normal along (x, y, z) = (0.81, 0.00, 0.58). The harvesting figure e₃₁,f²/ε is up to 0.1 GPa, with the normal along (x, y, z) = (0.81, 0.00, 0.59), where the film's relative permittivity is 13.4.", "In size, the largest longitudinal d is 3.4 pC/N, along (x, y, z) = (0.82, 0.00, 0.58). The largest voltage coefficient g of a plate with electrodes on its faces, which is d over the free crystal's permittivity, both along its normal, is 28.3 mV m/N, along (x, y, z) = (0.80, 0.00, 0.60). The largest shear coefficient of any cut is 5.9 pC/N in size, with the field along c, and the shear in the plane normal to the field. The crystal isn't polar, so an equal pressure on all sides gives no polarisation.", "The electrons' and the atoms' parts largely cancel, so e and the figures that follow from it are rough."]}, "run_times": {"this_property": ["r²SCAN+rVV10 finite-difference Γ-point phonons with their ground state (10 atoms, 128 k-points): 6.3 min on 16 vCPUs (Intel Xeon).", "r²SCAN DFPT permittivity and Born charges with their ground state, 2 runs (10 atoms): 9.7 min (128 k-points, 960-point k-mesh for the field's response in a reduced basis) and 16 min (484 k-points, 1,936-point k-mesh for the field's response in a reduced basis) on 32 vCPUs (AMD EPYC).", "r²SCAN+rVV10 single point with Berry-phase polarisation, 5 runs (10 atoms, 10×10×10 k-mesh): 2.7 to 7.5 min each on 16 vCPUs, summing to 24 min.", "Together these used 22 vCPU-hours."]}}